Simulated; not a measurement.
{"formula": "AgGeTe2", "space_group": "Pmn2_1", "property": "relaxed structure and formation energy", "method": {"name": "r²SCAN+rVV10", "program": "dft"}, "notes": ["The values with spin–orbit coupling rest on a further run, with no atom moved. All the others leave it out.", "The hull is built from a list of measured and predicted phases of these elements, in the same method. Most of those were relaxed by a learned potential and then loosely by DFT, which in a few left the potential's cell as it was.", "In our tests the cohesive energies of 22 transition metals missed by 0.4 eV per atom on average, and a compound carries its elements' errors in proportion.", "The states at the Fermi level are averaged over about 0.1 eV.", "A label such as Te1 counts that element's sites, in the structure's order.", "The formation energy is relative to fcc Ag, diamond Ge and trigonal Te.", "Our list of phases has no other structure of this formula, so none was compared."], "values": {"formation_energy_eV_per_atom": 0.024, "energy_above_hull_meV_per_atom": 90, "cohesive_energy_eV_per_atom": 3.04, "band_gap_eV": 0.0, "states_at_fermi_level_per_eV_per_atom": 0.47, "unenhanced_sommerfeld_coefficient_mJ_per_K2_per_mol_of_atoms": 1.1, "density_g_per_cm3": 6.2, "volume_Å3_per_atom": 29.17, "magnetic_order": "none", "formation_energy_with_spin_orbit_eV_per_atom": 0.024, "band_gap_with_spin_orbit_eV": 0.0, "states_at_fermi_level_with_spin_orbit_per_eV_per_atom": 0.42, "dimensions_of_bonding": 3, "is_polar": true, "nearest_neighbours_Å": {"Ge–Te": 2.61, "Ag–Te": 2.74}, "neighbours": {"Ag": "4 Te (1 at 2.74 and 3 at 2.80 Å) and 1 Ge at 3.52 Å [AgTe₄, with angles of 98, 101, 125 and 138°]", "Ge": "4 Te (1 at 2.61 and 3 at 2.79 Å) and 1 Ag at 3.52 Å [GeTe₄, with angles of 100, 104, 105 and 139°]", "Te1": "1 Ge at 2.61 Å and 3 Ag (1 at 2.74 and 2 at 2.80 Å)", "Te2": "3 Ge at 2.79 Å and 1 Ag at 2.80 Å"}, "lowest_mixture_of_other_formulas": [{"formula": "Ag8GeTe6", "space_group": "Pna2_1", "share_of_atoms": 0.469, "formation_energy_eV_per_atom": -0.076, "structure_is_by_analogy": true}, {"formula": "GeTe", "space_group": "R-3m", "share_of_atoms": 0.438, "formation_energy_eV_per_atom": -0.069, "structure_is_from": "Alexandria"}, {"formula": "Te", "share_of_atoms": 0.094}], "energy_above_that_mixture_meV_per_atom": 90}, "structure": {"cell": {"a": 5.231, "b": 6.639, "c": 6.719}, "sites": [["Ag", "2a", 0, 0.097, 0], ["Ge", "2a", 0, 0.404, 0.4279], ["Te", "2a", 0, 0.0115, 0.3987], ["Te", "2a", 0, 0.4845, 0.8356]], "relaxed_in": "r²SCAN+rVV10", "before_relaxation": {"source": "a calculated one from the Alexandria database", "space_group": "Pmn2_1", "cell": {"a": 5.046, "b": 7.145, "c": 7.15}, "sites": [["Ag", "2a", 0, 0.0825, 0], ["Ge", "2a", 0, 0.4136, 0.4486], ["Te", "2a", 0, 0.0514, 0.3877], ["Te", "2a", 0, 0.4495, 0.844]]}}, "notes_on_the_results": {"notes": ["DFT reaches this structure both by itself and after a learned potential has taken the relaxation's first steps. No distortion of lower symmetry was looked for, except any that an order of spins or orbitals brings, so the crystal may be unstable against one.", "Through its 4 Te, Ag shares corners with 6 Ag (Ag–Te–Ag 107 to 138°) and 6 Ge. Through its 4 Te, Ge shares corners with 6 Ag and 6 Ge (Ge–Te–Ge 106 to 139°).", "No lower state came from starting with parallel spins."], "on_the_method": {"known_error": "On compounds with a large volume per atom in our tests, it missed measured formation enthalpies by 0.06 eV per atom and volumes by 1.7% on average. Its competing phases and elements may have used any of our builds. Put on one zero, their energies agreed within 0.13 meV per atom in nine of ten, but about one magnetic run in fifty ended in another state."}}, "run_times": {"relaxation_and_ground_state": ["The learned potential PET-MAD, first guess at the structure, which DFT may not use (8 atoms): 11 s on 4 vCPUs (AMD EPYC).", "r²SCAN+rVV10 single point, 5 runs (8 atoms): from 12 s (48 k-points, spin-polarised) to 27 s (160 k-points, spin-polarised, light settings) on 4 vCPUs (AMD EPYC), summing to 94 s.", "r²SCAN+rVV10 single point (8 atoms, 420 k-points): 12 s on 16 vCPUs (AMD EPYC).", "r²SCAN+rVV10 relaxation, 3 runs (8 atoms): from 15 s (160 k-points, 8 steps) to 28 s (420 k-points, 7 steps) on 16 vCPUs (AMD EPYC), summing to 63 s.", "r²SCAN+rVV10 relaxation (8 atoms, 54 k-points, 7 steps): 23 s on 4 vCPUs (AMD EPYC).", "r²SCAN+rVV10 single point with band energies (8 atoms, 200 k-points, bands at 190 k-points): 13 s on 16 vCPUs (AMD EPYC).", "r²SCAN+rVV10 single point with density of states (8 atoms, 108 k-points, 864-point k-mesh for the density of states): 15 s on 16 vCPUs (AMD EPYC).", "r²SCAN+rVV10+SOC single point with density of states (8 atoms, 108 k-points, 864-point k-mesh for the density of states): 44 s on 16 vCPUs (AMD EPYC).", "Together these used 48 vCPU-minutes."]}}